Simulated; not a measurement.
{"formula": "Mg2TiO4", "space_group": "P4_122", "property": "core-level shift in X-ray photoemission", "of": {"line": "Mg 2p", "reference": "magnesium, in space group 194"}, "method": {"name": "r²SCAN without spin–orbit coupling, with a core electron taken out of one atom in a supercell of 56 atoms, and the valence electrons relaxed (ΔSCF). Our own script subtracts the reference crystal's result", "program": "VASP 6.6.1, with our DFT code and pydefect 0.10.1 for a charged supercell's images", "known_error": "In our tests on 16 lines of oxides with a gap, 11 shifts were 0.4 to 1.5 eV above the measured ones, by 1.1 on average, and the others, which were Ti's and those of the narrow-gap Bi₂O₂Se, were up to 0.8 below them."}, "notes": ["The hole leaves the supercell charged. The screening part includes a correction of +0.65 eV for its periodic images, with the electrons' permittivity of 3.8 to 3.9 that our DFT code gives in r²SCAN.", "Where Mg is bonded to oxygen or fluorine, as here, its line is less sure than usual. In our tests on oxides, a second code's shifts differed from VASP's by 0.3 to 0.5 eV.", "Counted from the valence band's top, as the known error's measurements of such crystals are too, a shift tells as much of that top as of the atom's charge. Counted from the Fermi level, as most spectra are, the line would lie higher by up to that top's real distance from the conduction band. The top is r²SCAN's, whose error differs between kinds of state, so a small shift between two crystals with unlike tops may be the functional's.", "The sites of Mg are numbered as the structure lists them, and a value without a site is the mean over its atoms.", "A positive shift is a higher binding energy than the reference's. The initial-state part is from the level's depth in the ground state, and the screening part is positive where the hole is screened less well than in the reference. Satellites, vibrations and surfaces are left out.", "The level's depth is from the crystal's own cell, and the screening part from two runs of the supercell with the same settings, with the hole and without. There the hole's atom is a species of its own, and the others may have softer PAW files.", "The reference was calculated at its measured structure.", "The remaining notes are on the crystal's structure and ground state.", "In a wide-gap oxide of Ti, V, Nb, Ta, Mo or W, the gap in r²SCAN is typically 0 to 15% below the measured edge of absorption, by our tests."], "values": {"binding_energy_from_the_valence_band_top_eV": 47.33, "binding_energy_shift_eV": -2.17, "initial_state_part_eV": -4.31, "screening_part_eV": 2.14, "binding_energy_from_the_valence_band_top_by_site_eV": {"Mg1": 47.17, "Mg2": 47.49}, "binding_energy_shift_by_site_eV": {"Mg1": -2.33, "Mg2": -2.01}, "initial_state_part_by_site_eV": {"Mg1": -4.43, "Mg2": -4.19}, "screening_part_by_site_eV": {"Mg1": 2.1, "Mg2": 2.18}, "counted_from": "the valence band's top", "reference_counted_from": "the Fermi level"}, "structure": {"cell": {"a": 5.978, "c": 8.395}, "sites": [["Mg", "4a", 0, 0.2484, 0], ["Mg", "4c", 0.2521, 0.2521, 0.375], ["Ti", "4b", 0.5, 0.2365, 0], ["O", "8d", 0.0265, 0.2627, 0.7523], ["O", "8d", 0.2607, 0.4831, 0.9834]], "relaxed_in": "r²SCAN", "starting_structure": "a calculated one from the Materials Cloud three-dimensional crystals database, as copied in the data set Massive Atomic Diversity"}, "ground_state": {"method": "r²SCAN", "program": "our DFT code", "energy_above_hull_meV_per_atom": 5, "magnetic_order": "none"}, "run_times": {"this_property": ["Our DFT code, r²SCAN DFPT permittivity and Born charges with their ground state (28 atoms, 36 k-points): 3.6 min on 16 vCPUs (Intel Xeon).", "pydefect, image-charge correction: 1 s on 4 vCPUs (AMD EPYC).", "Its runs, timed or not, include those on its reference."]}}